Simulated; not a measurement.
{"formula": "Hf3VMn8", "space_group": "P3m1", "property": "relaxed structure and formation energy", "method": {"name": "r²SCAN", "program": "dft", "known_error": "On magnetic metals in our tests, it missed measured formation enthalpies by 0.08 eV per atom and volumes by 2% on average. Its competing phases and elements may have used any of our builds. Put on one zero, their energies agreed within 0.13 meV per atom in nine of ten, but about one magnetic run in fifty ended in another state."}, "notes": ["A learned potential took the relaxation's first steps, and DFT finished it. No distortion of lower symmetry was looked for, except any that an order of spins or orbitals brings, so the crystal may be unstable against one.", "The values with spin–orbit coupling rest on a further run, with no atom moved and the spins started along c. All the others leave it out.", "The hull is built from a list of measured and predicted phases of these elements, in the same method. Most of those were relaxed by a learned potential and then loosely by DFT, which in a few left the potential's cell as it was.", "In our tests the cohesive energies of 22 transition metals missed by 0.4 eV per atom on average, and a compound carries its elements' errors in proportion.", "The states at the Fermi level are averaged over about 0.1 eV.", "A label such as Hf1 counts that element's sites, in the structure's order.", "The formation energy is relative to hcp Hf, bcc V and antiferromagnetic δ-Mn (lower in r²SCAN than its usual form).", "Our list of phases has no other structure of this formula, so none was compared.", "r²SCAN can give a metal moments that are too large, or that the real one lacks, and can choose the wrong order.", "r²SCAN's large moments on Mn made several metals' volumes over 5% too large in our tests."], "caution": "Some of these results are doubtful; see the notes after them.", "structure": {"cell": {"a": 5.116, "c": 8.171}, "sites": [["Hf", "1a", 0, 0, 0], ["Hf", "1a", 0, 0, 0.3682], ["Hf", "1b", "1/3", "2/3", 0.5137], ["V", "1b", "1/3", "2/3", 0.8719], ["Mn", "1c", "2/3", "1/3", 0.4379], ["Mn", "1c", "2/3", "1/3", 0.9365], ["Mn", "3d", 0.4952, 0.5048, 0.1848], ["Mn", "3d", 0.8376, 0.1624, 0.6899]], "relaxed_in": "r²SCAN", "before_relaxation": {"source": "a calculated one, made by putting other elements into a structure from the Materials Project or the Crystallography Open Database and relaxing it with the learned potential PET-OMat", "space_group": "P3m1", "cell": {"a": 4.83, "c": 8.009}, "sites": [["Hf", "1a", 0, 0, 0], ["Hf", "1a", 0, 0, 0.3776], ["Hf", "1b", "1/3", "2/3", 0.513], ["V", "1b", "1/3", "2/3", 0.878], ["Mn", "1c", "2/3", "1/3", 0.4435], ["Mn", "1c", "2/3", "1/3", 0.9412], ["Mn", "3d", 0.4944, 0.5056, 0.1875], ["Mn", "3d", 0.8377, 0.1623, 0.6976]]}}, "values": {"formation_energy_eV_per_atom": -0.135, "energy_above_hull_meV_per_atom": 49, "cohesive_energy_eV_per_atom": 4.27, "band_gap_eV": 0.0, "states_at_fermi_level_per_eV_per_atom": 0.47, "unenhanced_sommerfeld_coefficient_mJ_per_K2_per_mol_of_atoms": 1.1, "density_g_per_cm3": 9.2, "volume_Å3_per_atom": 15.43, "magnetic_order": "antiferromagnetic", "kind_of_order_is_decided_in_this_method": true, "net_moment_μB_per_formula_unit": 0.0, "formation_energy_with_spin_orbit_eV_per_atom": -0.138, "band_gap_with_spin_orbit_eV": 0.0, "states_at_fermi_level_with_spin_orbit_per_eV_per_atom": 0.48, "dimensions_of_bonding": 3, "is_polar": true, "nearest_neighbours_Å": {"Mn–Mn": 2.48, "Hf–Mn": 2.91, "Hf–V": 2.93}, "neighbours": {"Hf1": "12 Mn (3 at 2.91, 6 at 2.97 and 3 at 3.00 Å), 1 Hf at 3.01 Å and 3 V at 3.13 Å", "Hf2": "12 Mn (6 at 2.96, 3 at 3.00 and 3 at 3.01 Å) and 4 Hf (1 at 3.01 and 3 at 3.18 Å)", "Hf3": "1 V at 2.93 Å, 12 Mn (6 at 2.94, 3 at 3.02 and 3 at 3.05 Å) and 3 Hf at 3.18 Å", "V": "4 Hf (1 at 2.93 and 3 at 3.13 Å) and 12 Mn (3 at 2.93, 6 at 2.96 and 3 at 3.00 Å)", "Mn1": "6 Mn (3 at 2.56 and 3 at 2.57 Å) and 6 Hf (3 at 3.01 and 3 at 3.02 Å) [icosahedron]", "Mn2": "6 Mn (3 at 2.52 and 3 at 2.53 Å), 3 Hf at 3.00 Å and 3 V at 3.00 Å [icosahedron]", "Mn3": "6 Mn at 2.48 to 2.63 Å, 1 V at 2.93 Å and 5 Hf (2 at 2.96, 2 at 2.97 and 1 at 3.05 Å) [icosahedron]", "Mn4": "6 Mn at 2.49 to 2.62 Å, 4 Hf (1 at 2.91, 2 at 2.94 and 1 at 3.00 Å) and 2 V at 2.96 Å [icosahedron]"}, "lowest_mixture_of_other_formulas": [{"formula": "HfMn2", "space_group": "P6_3/mmc", "share_of_atoms": 0.75, "formation_energy_eV_per_atom": -0.192, "structure_is_from": "the Materials Project"}, {"formula": "VMn2", "space_group": "I4/mmm", "share_of_atoms": 0.25, "formation_energy_eV_per_atom": -0.161, "structure_is_by_analogy": true}], "energy_above_that_mixture_meV_per_atom": 49}, "notes_on_the_results": {"notes": ["In its magnetic order, a distortion strains the crystal by up to 1.2% and shifts atoms by up to 0.08 Å, which is averaged out in the structure that is given."]}, "run_times": {"relaxation_and_ground_state": ["The learned potential PET-OMat, first guess at the structure, which DFT may not use (12 atoms): 8 s on 4 vCPUs (Intel Xeon).", "r²SCAN single point (12 atoms, 75 k-points, spin-polarised): 2.1 min on 4 vCPUs (Intel Xeon Platinum 8488C).", "r²SCAN single point, 4 runs (24 atoms, 144 k-points, spin-polarised, light settings): 3.5 to 4.3 min each on 16 vCPUs, summing to 15 min.", "r²SCAN relaxation, with its SCF unconverged (12 atoms, 288 k-points, spin-polarised, 2 steps): 22 min on 4 vCPUs (Intel Xeon 6975P-C).", "r²SCAN relaxation (12 atoms, 288 k-points, spin-polarised, 12 steps): 25 min on 16 vCPUs (AMD EPYC).", "r²SCAN relaxation (12 atoms, 243 k-points, spin-polarised, 3 steps): 61 s on 4 vCPUs (Intel Xeon 6975P-C).", "r²SCAN single point, 11 runs (12 atoms, 240 k-points, spin-polarised, light settings): 34 to 51 s each on 4 vCPUs (AMD EPYC), summing to 7.5 min.", "r²SCAN single point, 57 runs (spin-polarised): from 13 s (12 atoms, 240 k-points, light settings) to 2.8 min (24 atoms, 240 k-points) on 16 vCPUs, summing to 32 min.", "r²SCAN single point, with its SCF unconverged, 4 runs (24 atoms, 144 k-points, spin-polarised, light settings): 8.7 to 13 min each on 4 vCPUs, summing to 44 min.", "r²SCAN single point, 3 runs (spin-polarised, light settings): from 36 s (12 atoms, 288 k-points) to 2.6 min (24 atoms, 144 k-points) on 4 vCPUs, summing to 4.1 min.", "r²SCAN single point, 3 runs (spin-polarised): from 17 s (24 atoms, 144 k-points, light settings) to 27 s (12 atoms, 576 k-points) on 16 vCPUs, summing to 71 s.", "r²SCAN relaxation, 6 runs (spin-polarised): from 44 s (12 atoms, 243 k-points, 7 steps) to 1.7 min (24 atoms, 108 k-points, 7 steps) on 16 vCPUs (AMD EPYC), summing to 7.7 min.", "r²SCAN single point with band energies (24 atoms, 240 k-points, bands at 192 k-points, spin-polarised): 4.3 min on 16 vCPUs (AMD EPYC).", "r²SCAN single point with density of states (24 atoms, 54 k-points, 432-point k-mesh for the density of states, spin-polarised): 85 s on 16 vCPUs (AMD EPYC).", "r²SCAN+SOC single point with density of states (24 atoms, 54 k-points, 432-point k-mesh for the density of states): 7.7 min on 16 vCPUs (AMD EPYC).", "Together these used 31 vCPU-hours."]}}